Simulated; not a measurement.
{"formula": "Cs2NaPuBr6", "space_group": "Fm-3m", "property": "refractive index and optical absorption", "method": {"name": "r²SCAN+rVV10 by independent particles, moved to HSE06's gap, without excitons, local fields, phonons or spin–orbit coupling", "program": "dft", "known_error": "We have no test on magnets, and in our tests on 54 other crystals with direct gaps over 1.2 eV, it missed the refractive index measured below the gap by 3% on average."}, "notes": ["Spin–orbit coupling, which is left out, splits a partly filled f shell, and may change the gap and this spectrum markedly.", "The onsets share the error of HSE06's gap. We have no test on such magnets, and in our tests on four magnetic dioxides of actinides HSE06 missed the measured gap by 0.3 eV on average.", "The remaining notes are on the crystal's structure and ground state.", "A partly filled 5f shell has several states in r²SCAN, and a calculation can end in one that is up to 0.1 eV per atom above the lowest, with another gap and another ranking of the magnetic orders.", "r²SCAN puts the filled 5f levels of plutonium too high and the empty ones too low, so the real gap may be much wider than r²SCAN's, as it was by 1.5 to 2 eV in our tests of three dioxides.", "With spin–orbit coupling a gap in r²SCAN+rVV10 is usually too narrow, so it needn't be nearer the real one than the gap without.", "r²SCAN+rVV10 can choose the wrong magnetic order, or give one to a crystal that really has none."], "caution": "Some of these results are doubtful; see the notes after them.", "structure": {"cell": {"a": 11.345}, "sites": [["Cs", "8c", 0.25, 0.25, 0.25], ["Na", "4a", 0, 0, 0], ["Pu", "4b", 0.5, 0.5, 0.5], ["Br", "24e", 0.2497, 0, 0]], "relaxed_in": "r²SCAN+rVV10", "starting_structure": "a calculated one from the Alexandria database"}, "values": {"refractive_index_at_long_wavelengths": 1.68, "electronic_permittivity": 2.83, "refractive_index_at_589_nm": 1.71, "abbe_number": 45, "onset_of_direct_absorption_at_1_per_μm_eV": 4.12, "onset_above_band_gap_eV": 0.58, "onset_of_direct_absorption_at_10_per_μm_eV": 6.05, "direct_absorption_at_589_nm_per_μm": 0, "efficiency_of_an_ideal_solar_cell_0.5_μm_thick_by_direct_absorption_percent": 0.0}, "ground_state": {"method": "r²SCAN+rVV10", "program": "dft", "energy_above_hull_meV_per_atom": 0, "magnetic_order": "antiferromagnetic", "kind_of_order_is_decided_in_this_method": false}, "notes_on_the_results": {"notes": ["Every transition is moved up by 2.44 eV, which makes the least direct gap 3.56 eV, as in HSE06. That is also its band gap, to within 0.02 eV.", "The transition across r²SCAN+rVV10's least direct gap is forbidden or nearly so: its Kane energy 2|p|²/m is under 0.01 eV. No transition at that point up to 3.0 eV higher has a mean Kane energy of 1 eV.", "Direct absorption that is under 1 per μm, but can still matter in a thick piece, begins at the least direct gap of 3.56 eV.", "Some polarisation reaches 1 per μm at 4.11 eV, but from 4.21 to 5.36 eV none does, and only at 5.42 eV do they all. In between, the strongest absorption falls back to 0.00 per μm, at 4.63 eV.", "Up to 11 eV, the mean ε₂, smoothed by 0.1 eV, has peaks of 1.2 at 6.1 eV, 3.3 at 8.2 eV and 3.9 at 9.8 eV.", "The shift exceeds the gap that it corrects, so the strength of the absorption near the edge is uncertain. Where that absorption is strong, the index is uncertain too, even at long wavelengths. In a magnet one shift for all transitions is crude, and those within an ion's own shell, which colour many such crystals, are missing. With Pu, spin–orbit coupling could lower the edge by anything from almost nothing to about 1.2 eV, and no value from this spectrum is corrected for that. If p, d or f levels of Pu form a band edge, spin–orbit coupling mixes them, which can brighten a weak or forbidden transition, though not one that parity forbids, and can shrink the spread between polarisations. r²SCAN+rVV10 misplaces the f levels of Pu, so the transitions from or to them are unreliable.", "The order of its spins splits polarisations that the given structure makes alike, so the spread of the onsets is unsure, and the birefringence may owe something to that order.", "A weaker band lies below the main absorption, and the onset at 1 per μm may be either's.", "The remaining notes are on the crystal's structure and ground state.", "The ground state's moments on plutonium are the spins alone, without the orbital moments that spin–orbit coupling brings. The real moments on plutonium, and their order, may be quite different, or they may vanish.", "The magnetic order is undecided, since the states that were compared may fill their orbitals differently.", "Against the structure on which the magnetic orders were first compared, the lowest one's relaxation strains the crystal by up to 1.4%."]}, "run_times": {"this_property": ["HSE06 single point with band energies, 2 runs (20 atoms, 16 k-points, bands at 3 k-points, spin-polarised): 5.2 to 5.3 min each on 32 vCPUs (Intel Xeon).", "PBEsol+U single point, 2 runs (20 atoms, 4 k-points, spin-polarised): 14 to 21 s each on 4 vCPUs (Intel Xeon).", "PBEsol+U search for the lowest filling of the orbitals (20 atoms, 4 k-points, spin-polarised, light settings): 56 s on 4 vCPUs (Intel Xeon).", "r²SCAN+rVV10 single point with independent-particle optics, 2 runs (20 atoms, 64 k-points, spin-polarised): 48 s (1 k-point for the optics, 58 empty bands) and 14 min (147 empty bands, k·p interpolation between the k-points) on 16 vCPUs (AMD EPYC).", "Together these used 9.7 vCPU-hours."]}}